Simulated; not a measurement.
{"formula": "LiAg3Np2S6", "space_group": "C2/m", "property": "effective masses", "method": {"name": "r²SCAN without spin–orbit coupling or phonons, as the bare bands' conductivity masses, averaged over each edge's carriers at 300 K", "program": "The DFT code and BoltzTraP2 26.3.1", "known_error": "We have no test on magnets or on bands as narrow as its electrons', whose masses depend strongly on the functional, and whose real carriers often hop as small polarons."}, "notes": ["A carrier's mass is the harmonic mean over directions.", "The distance to the next band is the least at one k-point, among the states within 0.1 eV of the edge.", "The moments are held in their order, which a real crystal may have lost at 300 K. Another order, even of nearly the same energy, can halve or double a heavy mass.", "In reality an actinide's 5f bands are much changed by spin–orbit coupling and by correlation, which are left out, so the figures for any edge that is made of them are only a rough guide.", "The remaining notes are on the crystal's structure and ground state.", "A partly filled 5f shell has several states in r²SCAN, and a calculation can end in one that is up to 0.1 eV per atom above the lowest, with another gap and another ranking of the magnetic orders.", "The ground state's moments on neptunium are the spins alone, without the orbital moments that spin–orbit coupling brings. The real moments on neptunium, and their order, may be quite different, or they may vanish.", "r²SCAN puts the filled 5f levels of neptunium too high and the empty ones too low, so the real gap may be much wider than r²SCAN's.", "The ground state's two gaps alone don't show whether spin–orbit coupling has inverted the bands.", "With spin–orbit coupling a gap in r²SCAN is usually too narrow, unless the bands are inverted, so it needn't be nearer the real one than the gap without.", "r²SCAN can choose the wrong magnetic order, or give one to a crystal that really has none."], "caution": "Some of these results are doubtful; see the notes after them.", "values": {"electron_mass_mₑ": 13, "electron_masses_by_direction_mₑ": {"along b": 6.1, "at 14° from [101]": 20, "at 24° from [10−1]": 39}, "electron_density_of_states_mass_mₑ": 13, "effective_density_of_conduction_states_at_300_K_per_cm3": 1.2e+21, "distance_to_the_next_conduction_band_of_its_spin_eV": 0.0, "hole_mass_mₑ": 1.7, "hole_masses_by_direction_mₑ": {"along b": 0.91, "along c": 1.5, "normal to the bc plane": 23}, "hole_density_of_states_mass_mₑ": 3.3, "effective_density_of_valence_states_at_300_K_per_cm3": 1.5e+20, "distance_to_the_next_valence_band_of_its_spin_eV": 0.01}, "structure": {"cell": {"a": 16.087, "b": 4.063, "c": 7.809, "beta": 100.39}, "sites": [["Li", "2a", 0, 0, 0], ["Ag", "2c", 0, 0, 0.5], ["Ag", "4i", 0.3326, 0, 0.1597], ["Np", "4i", 0.3428, 0, 0.6793], ["S", "4i", 0.168, 0, 0.095], ["S", "4i", 0.1699, 0, 0.563], ["S", "4i", 0.4952, 0, 0.2444]], "relaxed_in": "r²SCAN", "starting_structure": "a calculated one from the Alexandria database"}, "ground_state": {"method": "r²SCAN", "program": "dft", "energy_above_hull_meV_per_atom": 42, "magnetic_order": "antiferromagnetic"}, "notes_on_the_results": {"notes": ["HSE06 puts a band edge in another valley, so the masses may differ from these.", "The gap of these bands, 0.68 eV, is well under HSE06's, 1.57, so their edges may be other states than the real ones, or have other shapes.", "The magnetic cell is twice as large as the crystal's primitive cell. That folds the bands, so the next band can be the same one, brought from another wavevector."]}, "run_times": {"this_property": ["r²SCAN single point with band energies, 8 runs (24 atoms, 80 k-points, spin-polarised): from 13 min (bands at 36 k-points) to 22 min (bands at 160 k-points) on 16 vCPUs (Intel Xeon), summing to 2.1 h.", "BoltzTraP2, band interpolation and Boltzmann transport (24 atoms, 22 bands, 520 irreducible k-points): 8 s on 4 vCPUs (AMD EPYC).", "Together these used 34 vCPU-hours."]}}